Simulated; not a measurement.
{"formula": "CdSb2F12", "space_group": "P-1", "property": "spin–orbit splittings at the band edges", "method": {"name": "r²SCAN with spin–orbit coupling", "program": "dft", "known_error": "In our tests on 11 semiconductors with no atom heavier than tellurium, r²SCAN's split-off energies were typically 5% under the measured ones (in Carrier and Wei, arXiv:cond-mat/0403409), while its gaps are usually too narrow, and its spin splittings have had only one test against measurement (Sakano et al., arXiv:1205.3005)."}, "notes": ["The bands, and so the gap, were made self-consistent with spin–orbit coupling, with no atom moved.", "The crystal has an inversion, which with time reversal keeps every level twofold, so no band's spins are split.", "Coordinates of k are in the reciprocal axes of the conventional cell.", "The remaining notes are on the crystal's structure and ground state.", "The gap of a halide in r²SCAN+rVV10 is typically 25 to 35% too narrow, by our tests."], "structure": {"cell": {"a": 5.02, "b": 5.552, "c": 8.598, "alpha": 105.06, "beta": 90.46, "gamma": 115.78}, "sites": [["Cd", "1a", 0, 0, 0], ["Sb", "2i", 0.2361, 0.4804, 0.7272], ["F", "2i", 0.1725, 0.7433, 0.2831], ["F", "2i", 0.1953, 0.7279, 0.6299], ["F", "2i", 0.2208, 0.7225, 0.9341], ["F", "2i", 0.2983, 0.2719, 0.861], ["F", "2i", 0.2939, 0.2563, 0.5434], ["F", "2i", 0.3383, 0.285, 0.2174]], "relaxed_in": "r²SCAN+rVV10", "starting_structure": "a guess, made by putting other elements into another crystal's structure, and relaxing or resizing it with learned potentials"}, "values": {"r²SCAN_gap_without_the_coupling_eV": 5.05, "r²SCAN_gap_with_the_coupling_eV": 5.05, "valence_top_at": "zone-boundary point k = (0.5, −0.5, 0.5)", "conduction_bottom_at": "Γ", "valence_spin_splitting_meV": 0, "valence_spin_splitting_coefficient_α_eV_Å": 0, "conduction_spin_splitting_meV": 0, "conduction_spin_splitting_coefficient_α_eV_Å": 0}, "ground_state": {"method": "r²SCAN+rVV10", "program": "dft", "energy_above_hull_meV_per_atom": 0, "magnetic_order": "none"}, "notes_on_the_results": {"notes": ["Without the coupling, neither edge is a threefold level that lies clear of the other bands, so no split-off energy is given."]}, "run_times": {"this_property": ["r²SCAN single point (15 atoms, 48 k-points): 14 s on 4 vCPUs (Intel Xeon).", "r²SCAN single point (15 atoms, 224 k-points): 16 s on 16 vCPUs (Intel Xeon).", "r²SCAN single point with band energies, 2 runs (15 atoms, 48 k-points): 7 s (bands at 51 k-points) and 8 s (bands at 194 k-points) on 16 vCPUs.", "r²SCAN+SOC single point with band energies (15 atoms, 48 k-points, with a search for the band edges over many further k-points): 17 s on 16 vCPUs (Intel Xeon).", "Together these used 14 vCPU-minutes."]}}